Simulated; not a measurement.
{"what": "Modifying a surface, as before an etch: OH replaced by Br, on a rearranged form of amorphous Al₂O₃ with OH", "coverage": "2 exchanges in the cell, which is 1.8 per nm²", "series": "The coverage changes, through 1, 2, 4 and 6 in the cell.", "method": "Plane-wave PAW DFT in our DFT code, with a smooth cutoff centred on 570 eV, a Γ-centred 2×2 mesh, a dipole correction, and Gaussian smearing of 0.02 eV, extrapolated to zero. Slabs and gases were relaxed in r²SCAN+rVV10. RPBE, rev-vdW-DF2 and HSE06 are single points on the r²SCAN+rVV10 structures and lattice, and of those only rev-vdW-DF2 has dispersion. The cell keeps the untreated lattice, so a modified layer can be strained. Energies have no zero-point, thermal or spin–orbit terms, and none is a barrier. Each slab's energy had a search for lower electronic states, spin-polarised ones included (a lighter one in HSE06). Each gas is the lowest of a few shapes, in each functional's own lowest spin, which needn't be the measured ground state.", "starting_surface": "Al₃₆H₁₄O₆₁, over 110.9 Å². The slab was cut from a glass that the learned potential PET-MAD-S 1.6 quenched from the melt, and that r²SCAN+rVV10 relaxed to zero stress. Its lower part is held, and carries three split water molecules. That potential placed the water, and annealed the slab, and r²SCAN+rVV10 then chose among several forms. This is one patch of 1.1 nm² of one glass, whose sites differ from each other and from other patches'. All that, and any count in its name, describes the surface as it was first made. A further search with nothing added, on learned potentials and then in DFT, found a rearranged form, which is the start here. Its energy against the first, in eV a cell, is -0.96 in r²SCAN+rVV10, -0.97 in RPBE and -1.06 in rev-vdW-DF2. Back bonds broken: 7 Al–O. New ones: 8 Al–O. It has 2 fewer OH and 1 more H₂O. Some H has gone into the slab, down to 3.5 Å under the first form's top cation. Atoms other than H, N, O, S and halogens that lie over 1.2 Å from the first places that they best match: 1 Al (up to 1.3 Å). A real surface needn't have this form.", "search": "Basin hopping with short anneals, on the learned potentials PET-MAD-XS and PET-MAD-S (1.6), which have no spin, tried 4,741 structures, with the added atoms on the surface, in its bonds and beneath it. The lowest from a search that began on the surface as it was first made was a start and a candidate too. The lowest structures with other added elements were also tried here, first on a learned potential. The surface's own atoms could move, but none was added or lost beyond the exchange, which fixes only the net composition. A structure didn't count if a molecule had come off (but for a hydride that hydrogen bonds hold), if two like added atoms had bonded, if one lay among the held atoms, or if it stood over 6 Å above the starting top. DFT calculated 17 of them and relaxed 14, with PET-MAD-S choosing the optimiser's steps. The lowest in this cell needn't be the real surface's form, nor one that it can reach.", "known_errors": "This surface's values haven't been checked against measurements. On elemental metals, r²SCAN+rVV10 overbound 14 measured adatoms by a mean 12% of their bonds (0.41 eV), and RPBE erred by 5%. Against nine measured enthalpies of reactions among main-group gases, the bare electronic energies were off by a mean 2% (0.16 eV) in r²SCAN+rVV10, 8% in RPBE, 5% in rev-vdW-DF2 and 2% in HSE06. Against four of tungsten's fluorides, which also lack spin–orbit coupling, r²SCAN+rVV10 overbound by a mean 7% (0.9 eV). Removal energies haven't been checked against measurements, and aren't etch rates. They can jump by several eV between coverages, with how well the hole heals. Of about 1,600 whose remaining atoms another calculation also reached, a fifth were over 10% lower with the rest in its lowest known form. RPBE's removal energies can be far below the others'. In one test each on Si, TiN and HfO₂, relaxing the slabs in RPBE at its own volume raised them by 1, 5 and 19% (up to 0.65 eV), which closed under a fifth of that difference. A second search, twice as hard and from another seed, ended over 0.05 eV a cell above or below the first in 3 of 78 plain overlayers, and in 33 of 76 rebuilt layers. Those 33 differed by a median 3% of the mean reaction energy (0.04 eV), and four by over 10%. On the same structures and one k-point, VASP differed from our DFT code by a mean 0.7% in both 173 reaction energies (0.01 eV) and 100 removal energies (0.03 eV). Lower structures can still have been missed. A rebuilt layer's shift of levels depends on the structure that its search ended in, which all the methods share. In 76 such layers a second search moved it by a mean 22% (0.24 eV) in r²SCAN+rVV10, and by up to 2 eV, with a change of sign. It moved 78 plain overlayers' shifts by a mean 4%, and seven of those by 0.05 to 0.5 eV.", "lowest_structure_in_r²SCAN+rVV10": "Back bonds broken in the cell, besides those of the atoms that were exchanged: 9. Added atoms that lie beneath a neighbour: 0. Atoms other than H, N, O, S and halogens that lie over 1.2 Å from the starting places that they best match: 1 Al (up to 1.2 Å). New bonds among the surface's own atoms: 9 Al–O. These changes count from the rearranged start. Of the back bonds of the surface as it was first made it breaks fewer (3), so some may only undo that rearrangement. New bonds to the starting surface's terminal groups aren't counted, though those can take part. The starting surface had 1 H₂O more.", "reaction_energies_eV (negative is downhill)": [{"reaction": "OH(surface) + HBr(g) → Br(surface) + H₂O(g)", "methods_on_its_sign": "too near zero to tell", "mean_from_1_to_2_in_the_cell": {"r²SCAN+rVV10": -0.03, "RPBE": 0.52, "rev-vdW-DF2": 0.26, "HSE06": -0.09}}, {"reaction": "OH(surface) + 1/2 Br₂(g) → Br(surface) + 1/2 O₂(g) + 1/2 H₂(g)", "methods_on_its_sign": "they agree"}], "the_modified_layer": {"about": "All in r²SCAN+rVV10, as means over each group. For the surface's own atoms, two numbers are the values before and after the modification. Bonds are judged by distance. A back bond joins two of the starting surface's atoms, other than H and terminal groups, and counts as broken once it's 25% longer or another atom has gone into it. ICOHP (more negative for a stronger covalent bond, and not a bond energy) and the bond order ICOBI come from our DFT code's own, still provisional projection, and compare only between bonds of the same elements. Bader's charges are left out where their basins are in doubt. Löwdin's depend on the projection, and show only trends.", "added_atoms": [{"atoms": "2 Br, bonded to 1 Al", "height_over_those_Å": 2.05, "Bader_charge_e": -0.8, "Löwdin_charge_e": -0.3, "Br–Al": {"length_Å": 2.326, "range_Å": [2.29, 2.36], "ICOHP_eV": -6.43, "ICOBI": 0.81}}], "lowest_and_highest_added_atom_over_the_starting_top_Å": [-0.3, 0.12], "mean_distance_to_the_nearest_like_added_atom_Å": {"Br": 4.42}, "the_surface's_atoms": [{"atoms": "2 Al, bonded to 1 Br of the added atoms", "rise_Å": -0.16, "Bader_charge_e": [2.58, 2.55], "change_of_Löwdin_charge_e": -0.18, "back_bonds_an_atom": {"before": 3.0, "kept": 3.0, "new": {"O": 1.0}}, "kept_back_bonds": {"to": "O", "length_Å": [1.795, 1.848], "ICOHP_eV": [-5.83, -4.98], "ICOBI": [0.556, 0.465]}}], "broken_back_bonds_in_the_cell": 9}, "levels_eV": {"about": "The edges are the highest filled and lowest empty levels on the mesh, from the vacuum over the top face. The whole slab's are often states of its untreated back, so the upper half's take only levels with a third or more of their weight above about the starting slab's middle, and can jump by 1 eV or more as a level crosses that share. They are a thin slab's, which may be surface states, and aren't the bulk's ionisation energy or electron affinity.", "edges": {"r²SCAN+rVV10": {"before": {"whole_slab": [-5.89, -1.68], "upper_half": [-5.89, -1.68]}, "after": {"whole_slab": [-7.33, -2.85], "upper_half": [-7.33, -2.37]}}, "HSE06": {"before": {"whole_slab": [-6.72, -1.47], "upper_half": [-6.72, -1.47]}, "after": {"whole_slab": [-7.99, -2.65], "upper_half": [-7.99, -2.05]}}}, "rise_of_the_vacuum_level_over_the_held_atoms'_potential": {"RPBE": 1.41, "rev-vdW-DF2": 1.36, "HSE06": 1.46}}, "other_structures": {"others_that_r²SCAN+rVV10_relaxed_to_within_0.01_to_0.2_eV_a_cell": 3, "some_with_other_sites_or_bonds (which needn't be the next lowest)": [{"r²SCAN+rVV10_energy_above_this_one_eV_a_cell": 0.14, "added_atoms": "2 Br bonded to 1 Al. Broken bonds of the surface's own: 0."}]}, "structure": {"about": "Relaxed in r²SCAN+rVV10, in Cartesian Å, and without its 73 deepest atoms.", "cell": [[10.363, 0.0, 0.0], [-0.074, 10.699, 0.0], [0.0, 0.0, 31.0]], "added": ["Br 0.11 2.66 13.80", "Br 8.27 9.51 13.39"], "others": ["H 8.86 7.59 12.36", "H 1.13 7.81 12.27", "H 4.55 9.08 12.06", "H 2.19 3.33 12.04", "H 0.14 0.04 11.94", "O 3.62 9.07 11.83", "O 9.06 6.79 11.83", "Al 9.40 2.50 11.79", "H 3.64 0.15 11.52", "O 7.80 1.68 11.42", "O 8.63 4.13 11.37", "O 9.95 0.57 11.36", "O 2.79 3.57 11.32", "O 1.20 7.81 11.30", "Al 8.08 10.59 11.30", "O 4.13 0.90 11.14", "Al 7.75 5.75 11.09", "O 6.26 4.69 11.06", "O 3.57 6.31 10.79", "O 6.39 9.99 10.79", "Al 2.93 7.96 10.72", "O 6.51 7.10 10.72", "Al 7.00 3.12 10.56", "Al 10.28 6.76 10.44", "O 0.71 5.22 10.42", "O 0.11 2.74 10.37", "Al 5.21 5.86 10.27", "Al 3.69 2.47 10.16", "Al 2.47 4.95 10.07", "O 8.63 9.21 10.02", "Al 5.53 0.57 9.98", "O 5.54 2.33 9.96", "Al 6.94 8.56 9.87", "Al 9.64 4.18 9.70"]}, "run_times": ["r²SCAN+rVV10 relaxation of the starting surface in our DFT code, with other functionals' single points, 2 runs (111 atoms): 386 to 789 s each on 16 vCPUs (AMD EPYC, Intel Xeon).", "r²SCAN+rVV10 relaxations of a gas in our DFT code, with other functionals' single points, 5 runs (2 to 3 atoms): 29 to 800 s each on 8 vCPUs (AMD EPYC).", "r²SCAN+rVV10 relaxations with the treatment undone, in our DFT code (111 atoms): 640 s on 16 vCPUs (Intel Xeon).", "HSE06 single points in our DFT code, from r²SCAN+rVV10's states, 2 runs (109 to 111 atoms): 566 to 612 s each on 32 vCPUs (Intel Xeon).", "basin hopping on the learned potentials PET-MAD-XS and PET-MAD-S (1.6), 2 runs (109 atoms): 1,686 to 1,713 s each on 16 vCPUs (AMD EPYC).", "r²SCAN+rVV10 relaxations of a coverage's candidates in our DFT code, with other functionals' single points (109 atoms): 5,830 s on 16 vCPUs (Intel Xeon).", "relaxations with a learned potential, and not DFT (109 atoms): 2 s on one shared H100.", "a look for atoms to remove, on the learned potential PET-MAD-S (1.6): 1 s on 16 vCPUs (AMD EPYC 9755)."]}